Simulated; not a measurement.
{"formula": "K2Bi(IO3)5", "space_group": "Aem2", "property": "relaxed structure and formation energy", "method": {"name": "r²SCAN", "program": "dft", "known_error": "On oxides and halides in our tests, it missed measured formation enthalpies by 0.07 eV per atom and volumes by 1% on average. Its competing phases and elements may have used any of our builds. Put on one zero, their energies agreed within 0.13 meV per atom in nine of ten, but about one magnetic run in fifty ended in another state."}, "notes": ["A learned potential took the relaxation's first steps, and DFT finished it. No distortion of lower symmetry was looked for, except any that an order of spins or orbitals brings, so the crystal may be unstable against one.", "The values with spin–orbit coupling rest on a further run, with no atom moved. All the others leave it out. In our tests on four compounds of Pb, formation energies lay 0.12 eV per atom below measured enthalpies on average without the coupling, and 0.03 below with it.", "The hull is built from a list of measured and predicted phases of these elements, in the same method. Most of those were relaxed by a learned potential and then loosely by DFT, which in a few left the potential's cell as it was.", "Without spin–orbit coupling, which lowers free atoms of Tl, Pb, Bi and Po, the cohesive energy is too high.", "A label such as K1 counts that element's sites, in the structure's order.", "The formation energy is relative to bcc K, rhombohedral Bi, solid I₂ and O₂ molecules.", "Our list of phases has no other structure of this formula, so none was compared.", "With spin–orbit coupling a gap in r²SCAN is usually too narrow, so it needn't be nearer the real one than the gap without."], "caution": "Some of these results are doubtful; see the notes after them.", "values": {"formation_energy_eV_per_atom": -0.736, "energy_above_hull_meV_per_atom": 0, "cohesive_energy_eV_per_atom": 3.03, "band_gap_eV": 3.45, "gap_is_direct": false, "least_direct_gap_eV": 3.47, "density_g_per_cm3": 4.92, "volume_Å3_per_atom": 17.06, "magnetic_order": "none", "formation_energy_with_spin_orbit_eV_per_atom": -0.697, "band_gap_with_spin_orbit_eV": 3.11, "least_direct_gap_with_spin_orbit_eV": 3.12, "dimensions_of_bonding": 3, "is_polar": true, "nearest_neighbours_Å": {"I–O": 1.8, "Bi–O": 2.38, "K–O": 2.76}, "neighbours": {"K1": "8 O at 2.76 to 3.11 Å [2 more O at 3.63 Å]", "K2": "8 O at 2.86 to 3.09 Å [distorted KO₈ cube]", "Bi": "8 O at 2.38 to 2.53 Å", "I1 and I2": "3 O at 1.81 to 1.83 Å [IO₃ trigonal pyramid]", "I3": "4 O (3 at 1.80 to 1.87 and 1 at 2.46 Å) [IO₃ trigonal pyramid]", "O1": "1 I at 1.83 Å", "O2 and O8": "1 I at 1.80 to 1.81 Å and 2 K at 2.76 to 2.88 Å", "O3": "2 I at 1.82 and 2.46 Å (153° apart) and 1 K at 3.04 Å", "O4": "1 I at 1.82 Å and 1 K at 3.09 Å", "O5 and O6": "1 I at 1.82 to 1.84 Å, 1 Bi at 2.38 to 2.48 Å (I–O–Bi 102 to 143°) and 1 K at 3.02 to 3.11 Å", "O7": "1 I at 1.87 Å and 2 Bi at 2.43 and 2.53 Å"}, "lowest_mixture_of_other_formulas": [{"formula": "KBi(IO3)4", "space_group": "Cc", "share_of_atoms": 0.783, "formation_energy_eV_per_atom": -0.656, "structure_is_by_analogy": true}, {"formula": "KIO3", "space_group": "R3", "share_of_atoms": 0.217, "formation_energy_eV_per_atom": -0.994, "structure_is_from": "the Materials Project"}], "energy_above_that_mixture_meV_per_atom": -6}, "measured": ["Measured at 298 K: a = 8.211 Å, b = 23.207 Å and c = 8.198 Å (Huang et al., Journal of Materials Chemistry C, 2014; COD 7233696). The relaxed volume is 0.5% larger. In the measured cell, the relaxed fractional coordinates put every atom within 0.08 Å of its measured place.", "Measured: volume 16.98 Å³/atom (298 K, diffraction)."], "structure": {"cell": {"a": 8.233, "b": 23.176, "c": 8.225}, "sites": [["K", "4a", 0, 0, 0], ["K", "4c", 0.4916, 0.25, 0.0097], ["Bi", "4b", 0.5, 0, 0.4302], ["I", "4c", 0.0498, 0.25, 0.4769], ["I", "8d", 0.2432, 0.1361, 0.7809], ["I", "8d", 0.2654, 0.1055, 0.2683], ["O", "4c", 0.0968, 0.25, 0.6948], ["O", "8d", 0.0624, 0.0778, 0.2456], ["O", "8d", 0.1883, 0.192, 0.4229], ["O", "8d", 0.197, 0.1679, 0.9778], ["O", "8d", 0.286, 0.0634, 0.8538], ["O", "8d", 0.3039, 0.0794, 0.4761], ["O", "8d", 0.381, 0.0423, 0.1875], ["O", "8d", 0.4451, 0.166, 0.7566]], "relaxed_in": "r²SCAN", "before_relaxation": {"source": "a measured one from the Crystallography Open Database", "space_group": "Aem2", "cell": {"a": 8.211, "b": 23.207, "c": 8.198}, "sites": [["K", "4a", 0, 0, 0], ["K", "4c", 0.4868, 0.25, 0.0123], ["Bi", "4b", 0.5, 0, 0.424], ["I", "4c", 0.0526, 0.25, 0.474], ["I", "8d", 0.2445, 0.1358, 0.7797], ["I", "8d", 0.265, 0.1051, 0.2657], ["O", "4c", 0.105, 0.25, 0.6892], ["O", "8d", 0.0616, 0.0776, 0.2432], ["O", "8d", 0.1855, 0.1924, 0.4154], ["O", "8d", 0.1982, 0.1671, 0.9757], ["O", "8d", 0.288, 0.0629, 0.8499], ["O", "8d", 0.3047, 0.0803, 0.4735], ["O", "8d", 0.3803, 0.0421, 0.185], ["O", "8d", 0.4461, 0.1659, 0.7546]]}}, "notes_on_the_results": {"notes": ["Through its 8 O, Bi shares edges with 2 Bi and 2 I, and corners with 4 I. Through its 3 O, I1 shares corners with 2 I (I–O–I 153°). Through its 3 O, I2 shares a corner with 1 Bi. Through its 4 O, I3 shares an edge with 1 Bi, and corners with 1 Bi and 1 I (I–O–I 153°). That count leaves out K.", "The relaxed crystal is itself among the listed phases, one from the Materials Project, and the Materials Project or the COD lists a sample in its space group.", "No moments survive from a start with parallel spins.", "The band gap is indirect, from Γ to a point near k = (0, 0.44, 0). At their nearest, the two edges' k-points lie 0.12 Å⁻¹ apart. The least direct gap lies at a point near k = (0, 0.22, 0). Here k is in the reciprocal axes of the conventional cell.", "Its band edges weren't searched for again with spin–orbit coupling, so its gap with that may be too wide.", "Without spin–orbit coupling, a wide gap in r²SCAN of an oxide of Bi is typically within about 10% of the measured edge of absorption."]}, "run_times": {"relaxation_and_ground_state": ["The learned potential PET-MAD, first guess at the structure, which DFT may not use (46 atoms): 17 s on 4 vCPUs (AMD EPYC).", "r²SCAN single point, 2 runs (46 atoms): 25 s (15 k-points, spin-polarised) and 39 s (75 k-points) on 16 vCPUs (AMD EPYC).", "r²SCAN single point (46 atoms, 15 k-points): 35 s on 4 vCPUs (AMD EPYC).", "r²SCAN relaxation (46 atoms, 15 k-points, 8 steps): 23 s on 16 vCPUs (AMD EPYC).", "r²SCAN single point with band energies, 3 runs (46 atoms, 15 k-points): from 25 s (bands at 15 k-points) to 76 s (bands at 53 k-points) on 16 vCPUs (AMD EPYC), summing to 2.2 min.", "r²SCAN+SOC single point with band energies (46 atoms, 15 k-points, bands at 13 k-points): 91 s on 16 vCPUs (AMD EPYC).", "Together these used 86 vCPU-minutes."]}}